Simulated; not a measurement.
{"formula": "C12H24CaCl2N6O7", "space_group": "C2", "property": "Seebeck coefficient against doping and temperature", "of": {"carriers": "holes"}, "method": {"name": "Boltzmann equation at a constant relaxation time, on r²SCAN's bands with spin–orbit coupling and without rVV10", "program": "The DFT code and BoltzTraP2 26.3.1", "known_error": "In our only tests with gaps over 1 eV in r²SCAN, on three oxides and TiCoSb, whose gaps reach 2.2 eV, it fell short of all 14 measured coefficients, typically by a third. Our checks add no k-points between the lines that a note describes, so a value can occasionally be off by several times what they show, above all where many bands cross near an edge, as in a supercell."}, "notes": ["Each mass is that of one parabolic band with as many holes and the same conductivity or Seebeck coefficient.", "While one sign of carrier conducts, the coefficient depends on how the relaxation time changes with energy, and not on its length. The second set of values has scattering in proportion to the density of states, which in doped crystals missed measurements by more, nearly always falling short, and sometimes had the wrong sign.", "The highest power factor is sought among the dopings of 10¹⁷ to 10²¹ per cm³ that give the coefficient the carriers' own sign, and leave the Fermi level within 0.5 eV of the gap.", "Doping only moves the Fermi level in the static crystal's bands, which is crude at 10²¹ per cm³. Phonon drag and polarons are left out, and whether the crystal can be so doped or so heated isn't calculated.", "The remaining notes are on the crystal's structure and ground state.", "The gap in r²SCAN+rVV10 is typically 20 to 30% too narrow, by our tests."], "caution": "Some of these results are doubtful; see the notes after them.", "structure": {"cell": {"a": 20.561, "b": 5.013, "c": 10.651, "beta": 115.81}, "sites": [["Ca", "2a", 0, 0.0121, 0], ["C", "4c", 0.0766, 0.517, 0.9199], ["C", "4c", 0.1001, 0.3854, 0.8168], ["C", "4c", 0.1806, 0.3201, 0.8939], ["C", "4c", 0.2122, 0.1959, 0.8061], ["C", "4c", 0.2255, 0.9084, 0.6684], ["C", "4c", 0.2278, 0.7715, 0.21], ["O", "2b", 0, 0.9851, 0.5], ["O", "4c", 0.064, 0.763, 0.9063], ["O", "4c", 0.0743, 0.3689, 0.0126], ["O", "4c", 0.0872, 0.9511, 0.2351], ["N", "4c", 0.0858, 0.5665, 0.6979], ["N", "4c", 0.1836, 0.9678, 0.7298], ["N", "4c", 0.2205, 0.5866, 0.2977], ["H", "4c", 0.0324, 0.1024, 0.4816], ["H", "4c", 0.0339, 0.6364, 0.6564], ["H", "4c", 0.0692, 0.2021, 0.7764], ["H", "4c", 0.0779, 0.8033, 0.2846], ["H", "4c", 0.0941, 0.1069, 0.2951], ["H", "4c", 0.0928, 0.4735, 0.6183], ["H", "4c", 0.1208, 0.7352, 0.7238], ["H", "4c", 0.1793, 0.5769, 0.3261], ["H", "4c", 0.1856, 0.1873, 0.9791], ["H", "4c", 0.1898, 0.9322, 0.1671], ["H", "4c", 0.2101, 0.5024, 0.9412], ["H", "4c", 0.2182, 0.7405, 0.6002], ["Cl", "4c", 0.0919, 0.4408, 0.4113]], "relaxed_in": "r²SCAN+rVV10", "starting_structure": "a measured one from the Crystallography Open Database"}, "values": {"net_doping_per_cm3": [1e+18, 1e+19, 1e+20, 1e+21], "seebeck_coefficient_microvolt_per_K": {"300 K": [727, 528, 329, 118], "600 K": [752, 553, 354, 145], "900 K": [762, 564, 364, 156]}, "seebeck_coefficient_with_scattering_by_density_of_states_microvolt_per_K": {"300 K": [762, 563, 363, 149], "600 K": [777, 578, 378, 166], "900 K": [778, 580, 380, 168]}, "seebeck_coefficient_by_axis_microvolt_per_K": {"best conducting": {"300 K": [727, 529, 329, 118], "600 K": [752, 554, 354, 145], "900 K": [762, 564, 364, 156]}, "second": {"300 K": [666, 468, 269, 71], "600 K": [714, 516, 318, 123], "900 K": [768, 569, 372, 191]}, "third": {"300 K": [684, 485, 283, 46], "600 K": [714, 515, 315, 110], "900 K": [750, 552, 353, 153]}}, "conductivity_over_relaxation_time_1e18_per_ohm_m_s": {"300 K": [0.0066, 0.066, 0.66, 6.4], "600 K": [0.006, 0.06, 0.6, 5.7], "900 K": [0.0054, 0.054, 0.53, 5.0]}, "conductivity_over_relaxation_time_by_axis_1e18_per_ohm_m_s": {"best conducting": {"300 K": [0.02, 0.2, 2.0, 19], "600 K": [0.018, 0.18, 1.8, 17], "900 K": [0.016, 0.16, 1.6, 15]}, "second": {"300 K": [7.9e-05, 0.00079, 0.0076, 0.053], "600 K": [4.8e-05, 0.00048, 0.0047, 0.038], "900 K": [3.9e-05, 0.00039, 0.0039, 0.035]}, "third": {"300 K": [5.4e-05, 0.00054, 0.0053, 0.033], "600 K": [3.4e-05, 0.00034, 0.0033, 0.024], "900 K": [2.7e-05, 0.00027, 0.0027, 0.022]}}, "fermi_level_below_the_valence_band_top_eV": {"300 K": [-0.18, -0.12, -0.05, 0.02], "600 K": [-0.38, -0.26, -0.14, 0.01], "900 K": [-0.58, -0.41, -0.22, -0.02]}, "conductivity_mass_in_electron_masses": {"300 K": [4.3, 4.3, 4.3, 4.4], "600 K": [4.7, 4.7, 4.7, 4.9], "900 K": [5.2, 5.2, 5.3, 5.6]}, "seebeck_mass_in_electron_masses": {"300 K": [6.1, 6.1, 5.9, 4.4], "600 K": [3.7, 3.7, 3.6, 2.9], "900 K": [2.7, 2.7, 2.6, 2.1]}, "highest_power_factor_over_relaxation_time_1e10_W_per_m_K2_s": {"300 K": 11, "600 K": 13, "900 K": 13}, "doping_at_that_power_factor_per_cm3": {"300 K": 5e+20, "600 K": 6e+20, "900 K": 7e+20}, "seebeck_coefficient_at_that_power_factor_microvolt_per_K": {"300 K": 188, "600 K": 193, "900 K": 196}, "gap_of_these_bands_eV": 4.94}, "ground_state": {"method": "r²SCAN+rVV10", "program": "dft", "energy_above_hull_meV_per_atom": 126, "magnetic_order": "none"}, "notes_on_the_results": {"notes": ["The bands have a gap of 4.94 eV, against a gap of 4.94 eV without spin–orbit coupling.", "Within 0.3 eV of their top, the valence bands have maxima at the zone-boundary point k = (0.5, 0.5, 0) (one valley) and at the zone-boundary point k = (0.5, 0.5, −0.5) (one valley, 0.01 eV lower). Here k is in the reciprocal axes of the conventional cell. Valleys with a barrier of under 15 meV between them count as one. Where two bands cross, the interpolation can make the crossing look like a valley.", "The sums count the calculated bands' states within 1.2 eV of the band edges, with BoltzTraP2's limit on the Fermi function's argument (fd._FD_XMAX) set to 60. For the second set, our script finds the mean squared velocity at each energy in bins of 0.005 meV, on up to eight randomly shifted k-meshes.", "BoltzTraP2 interpolated the bands from 889 k-points that symmetry leaves distinct, and misses further points near the edges by about 1 meV. The crystal's lattice planes lie up to 9.6 Å apart, so each k-point near a band edge was put on a line of 16 across the zone, at right angles to those planes. As a check, the sums were repeated with lines of half as many, and with a Fourier series that is smoother from one line to the next, each time with other random shifts. That changes the given tables of Seebeck coefficients and conductivities by 1% or less, with a coefficient's size taken as at least 86 μV/K and at most 500.", "The values without an axis are for grains of all orientations side by side. In so low a symmetry the axes are the conductivity's principal ones, which are found anew at each doping and temperature. It can conduct under 5% as well along the second and along the third as it does at best, so the coefficient there is of little use."]}, "run_times": {"this_property": ["r²SCAN single point, 2 runs (52 atoms): 10 s (24 k-points) and 26 s (80 k-points) on 16 vCPUs (AMD EPYC).", "r²SCAN single point with band energies, 3 runs (52 atoms, 24 k-points): from 23 s (bands at 30 k-points) to 40 s (bands at 58 k-points) on 16 vCPUs (AMD EPYC), summing to 97 s.", "r²SCAN+SOC single point with band energies, 2 runs (52 atoms, 24 k-points): 54 s (bands at 28 k-points) and 2.9 min (bands at 102 k-points) on 16 vCPUs (Intel Xeon).", "r²SCAN+SOC single point with band energies, 4 runs (52 atoms, 24 k-points): from 7.2 min to 9.4 min (both of those: bands at 198 k-points) on 16 vCPUs (Intel Xeon), summing to 32 min.", "BoltzTraP2, band interpolation and Boltzmann transport, 3 runs (52 atoms, 28 bands): from 24 s (453 irreducible k-points) to 45 s (889 irreducible k-points) on 4 vCPUs (AMD EPYC), summing to 98 s.", "BoltzTraP2, band interpolation and search for valleys (52 atoms, 28 bands, 102 irreducible k-points): 2 s on 4 vCPUs (AMD EPYC).", "Together these used 10 vCPU-hours."]}}